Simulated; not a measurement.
{"material": "amorphous Ge₄₈Sb₉Se₃₁S₁₂", "family": "selector and phase-change alloys", "design": {"base": "Ge", "second": "Se", "second_percent": 31, "third": "S", "third_percent": 12, "fourth": "Sb", "fourth_percent": 9}, "nominal_atomic_percent": {"Ge": 48.0, "S": 12.0, "Sb": 9.0, "Se": 31.0}, "method": "One cell of this glass, which learned potentials quenched from the melt and DFT then relaxed. One cell's values scatter about the glass's. The melts were cooled under a load, which was chosen to bring six trial glasses near their measured densities. So fast a quench leaves more disorder than a real glass has, and the composition may really crystallise or unmix. VASP then calculated the cells in r²SCAN+rVV10 at one k-point, without spin. A cell counts as relaxed if no force is over 0.15 eV/Å. A learned potential proposes how the ions follow a strain or a field, and directions in which it slides are pinned. That can leave one cell's modulus a fifth too high. The moduli are Voigt's averages, an upper bound. Neighbours are counted within 0.4 Å of the sum of their covalent radii but not across four-membered rings, and their means are over the atoms. The mean bond length averages each kind of bond's median. The formation energy is from the elements' crystals and molecules, whose runs had their own cutoff and k-meshes, with no correction. The electrons' responses are plain r²SCAN's. The spectrum is of independent electrons on a finer mesh, with the empty bands raised by HSE06's shift. Tauc's line is fitted where α is 100,000 to 400,000 per cm. The index is at 1550 nm, from that spectrum alone. The index leaves out the defects' absorption, below the Tauc gap or under 0.25 eV in r²SCAN. A nearly gapless cell's index can be a fifth from the others'.", "check_against_measurements": {"summary": "Against measurements on chalcogenide films and glasses, this method's mean error, and its root-mean-square error in a change, were: density 3% low and 4% (32 cases, and 1 with no value); Young's modulus 14% low and 20% (32 cases); index 7% high and 11% (18 cases); dielectric constant κ 4% high and 24% (8 cases, and 2 with no value); Tauc gap 22% low and 29% (27 cases). Over amorphous materials of all sorts, they were 1% high and 2% for 50 bond lengths, and 1% high and 13% for 53 coordination numbers. Between like materials the Tauc gap did no better than predicting no change. There were too few cases to judge dielectric constant κ. No formation energy or thermal conductivity was compared.", "properties": {"density": {"bar": "met", "least_change_taken_as_resolved": "10%"}, "Young's modulus": {"bar": "missed, with an error in a change of 20%, against a bar of 13% and 44% for predicting no change", "least_change_taken_as_resolved": "22%"}, "refractive index": {"bar": "missed, with an error in a change of 11%, against a bar of 3.5% and 22% for predicting no change", "least_change_taken_as_resolved": "13%"}, "mean bond length": {"bar": "missed, with an error in a change of 2.7% among films, against a bar of 2% and 22% for predicting no change", "least_change_taken_as_resolved": "4%"}, "mean coordination number": {"bar": "missed, with an error in a change of 13% (15% among films), against a bar of 10% and 69% for predicting no change", "least_change_taken_as_resolved": "17%"}}, "failed": {"Tauc gap, between like materials": "an error in a change of 29%, against a bar of 9% and 24% for predicting no change"}}, "atoms_in_the_cell": {"Ge": 47, "S": 12, "Sb": 8, "Se": 30}, "density_g_per_cm3": 4.726, "youngs_modulus_gpa": 36.671, "mean_coordination": 3.093, "mean_bond_length_angstrom": 2.483, "formation_energy_ev_per_atom": -0.09, "bulk_modulus_gpa": 25.534, "shear_modulus_gpa": 14.544, "failures": [], "structure_from_the_learned_potential": {"cubic_cell_side_angstrom": 13.634, "positions_angstrom": {"Ge": [[11.874, 7.303, 1.931], [6.052, 12.631, 10.976], [12.538, 13.626, 2.145], [11.333, 5.607, 3.749], [1.012, 7.591, 11.645], [9.549, 5.071, 10.935], [7.235, 12.327, 8.796], [2.679, 3.176, 3.59], [7.991, 1.788, 6.048], [1.951, 5.999, 13.38], [2.177, 11.83, 3.048], [12.249, 4.573, 8.908], [6.286, 3.66, 1.654], [9.648, 0.428, 4.659], [9.648, 12.06, 8.74], [0.775, 6.187, 1.936], [2.942, 9.301, 0.589], [0.653, 10.736, 6.836], [3.766, 8.203, 6.311], [11.879, 1.39, 4.189], [4.425, 6.271, 0.192], [2.135, 1.393, 5.3], [4.112, 9.811, 8.097], [7.042, 7.476, 5.721], [8.539, 5.467, 13.339], [10.178, 2.737, 1.725], [7.259, 11.17, 12.561], [0.932, 3.274, 7.912], [12.832, 3.721, 4.58], [11.994, 7.758, 11.654], [1.831, 13.046, 13.428], [1.733, 7.202, 7.136], [8.402, 1.828, 10.016], [12.113, 11.187, 1.496], [5.59, 0.657, 3.297], [2.132, 6.778, 9.576], [9.007, 3.859, 7.032], [9.904, 10.172, 0.918], [3.709, 5.4, 4.091], [10.358, 9.691, 12.148], [6.281, 10.583, 7.3], [13.497, 0.409, 5.784], [10.446, 10.401, 7.025], [10.498, 11.889, 11.056], [12.413, 13.152, 11.966], [8.855, 5.863, 5.599], [12.678, 0.043, 8.217]], "S": [[9.762, 8.247, 2.006], [5.244, 5.744, 2.374], [10.443, 0.492, 8.172], [13.402, 11.406, 13.173], [13.63, 11.9, 5.034], [5.074, 8.413, 0.086], [2.882, 2.231, 12.651], [7.578, 8.725, 7.566], [1.193, 0.195, 2.034], [2.216, 6.987, 3.527], [11.213, 3.527, 7.063], [8.827, 3.157, 13.534]], "Sb": [[7.592, 11.294, 1.552], [3.981, 1.669, 10.515], [4.998, 5.873, 6.432], [4.616, 9.329, 10.68], [6.796, 8.807, 3.345], [4.068, 9.532, 3.981], [1.016, 3.76, 12.134], [6.265, 11.275, 4.75]], "Se": [[3.678, 12.707, 10.696], [4.457, 6.813, 10.215], [2.23, 4.369, 9.799], [6.138, 2.591, 4.798], [11.144, 3.307, 10.755], [2.627, 11.638, 7.685], [2.182, 9.734, 11.671], [9.73, 11.687, 4.966], [7.887, 4.256, 9.182], [0.181, 0.624, 10.304], [0.658, 3.703, 2.361], [6.314, 1.298, 11.745], [13.476, 8.533, 6.677], [8.812, 0.776, 2.437], [3.075, 2.135, 7.32], [4.106, 2.199, 1.914], [10.911, 7.017, 5.628], [10.763, 6.842, 9.702], [12.08, 1.21, 0.075], [8.126, 9.322, 11.275], [9.057, 4.847, 3.381], [3.717, 11.714, 0.89], [11.794, 6.083, 13.398], [5.962, 4.683, 12.872], [13.282, 9.276, 2.367], [12.614, 11.269, 8.462], [3.626, 13.269, 4.647], [1.113, 5.095, 6.192], [6.758, 0.953, 8.034], [8.967, 12.97, 12.494]]}}, "structure_relaxed_by_dft": {"cubic_cell_side_angstrom": 13.589, "positions_angstrom": {"Ge": [[11.93, 7.211, 1.771], [6.012, 12.626, 10.93], [12.534, 13.546, 2.125], [11.221, 5.572, 3.627], [0.966, 7.993, 11.901], [9.268, 4.995, 10.834], [7.242, 12.23, 8.784], [2.626, 3.134, 3.582], [7.94, 1.721, 5.989], [2.015, 6.118, 13.318], [2.251, 11.739, 3.188], [11.95, 4.771, 8.87], [6.266, 3.526, 1.667], [9.627, 0.388, 4.629], [9.659, 12.041, 8.766], [0.824, 6.153, 1.916], [3.187, 9.311, 0.758], [0.694, 10.671, 6.748], [3.748, 8.095, 6.29], [11.831, 1.398, 4.156], [4.463, 6.226, 0.296], [2.166, 1.414, 5.385], [4.209, 9.693, 8.065], [6.798, 7.372, 5.756], [8.57, 5.442, 13.32], [10.093, 2.782, 1.789], [7.313, 11.235, 12.48], [0.708, 3.363, 7.914], [12.69, 3.761, 4.634], [11.916, 7.693, 11.176], [1.994, 13.029, 13.486], [1.65, 7.25, 7.208], [8.284, 1.695, 9.921], [12.154, 11.15, 1.365], [5.516, 0.502, 3.296], [1.931, 6.96, 9.758], [8.845, 3.828, 6.983], [9.913, 10.145, 0.797], [3.659, 5.329, 4.128], [10.407, 9.595, 12.009], [6.376, 10.468, 7.279], [13.469, 0.456, 5.758], [10.382, 10.355, 7.05], [10.54, 11.854, 11.055], [12.462, 13.171, 11.894], [8.686, 5.837, 5.555], [12.645, 0.044, 8.17]], "S": [[9.858, 8.215, 1.897], [5.263, 5.634, 2.476], [10.44, 0.522, 8.177], [13.525, 11.442, 13.037], [0.045, 11.909, 4.978], [5.261, 8.331, 0.153], [2.837, 2.299, 12.569], [7.478, 8.496, 7.663], [1.245, 0.124, 2.108], [2.155, 6.927, 3.586], [11.043, 3.504, 7.087], [8.832, 3.117, 13.484]], "Sb": [[7.521, 11.119, 1.491], [4.068, 1.912, 10.481], [4.823, 5.664, 6.543], [4.837, 9.118, 10.651], [6.919, 8.647, 3.305], [4.216, 9.435, 3.946], [0.938, 3.859, 12.234], [6.534, 11.136, 4.724]], "Se": [[3.691, 12.894, 10.52], [4.302, 6.647, 10.236], [1.923, 4.497, 9.837], [6.058, 2.48, 4.761], [11.005, 3.365, 10.717], [2.593, 11.495, 7.82], [2.581, 9.875, 11.722], [9.816, 11.592, 4.942], [7.603, 4.08, 9.145], [0.214, 0.717, 10.192], [0.569, 3.697, 2.4], [6.365, 1.319, 11.724], [13.435, 8.544, 6.335], [8.793, 0.761, 2.405], [2.96, 2.23, 7.438], [4.038, 2.099, 1.92], [10.76, 6.965, 5.542], [10.203, 6.681, 9.366], [12.192, 1.247, 0.068], [8.182, 9.473, 11.045], [8.885, 4.856, 3.305], [3.894, 11.739, 1.086], [11.768, 6.082, 13.136], [5.985, 4.681, 12.885], [13.356, 9.261, 2.199], [12.579, 11.21, 8.364], [3.651, 13.189, 4.833], [0.986, 5.17, 6.21], [6.646, 0.838, 7.921], [9.014, 13.018, 12.456]]}}, "run_times": ["melt and quench on a learned NEP in LAMMPS, and an anneal on PET-MAD-S 1.6, 6 runs (97 to 103 atoms): 717 to 793 s each on 4 vCPUs (Intel Xeon).", "r²SCAN+rVV10 relaxation in VASP, 6 runs (97 to 103 atoms): 417 to 1,137 s each on 16 vCPUs (AMD EPYC, Intel Xeon).", "r²SCAN response to a field in VASP, 4 runs (97 to 103 atoms): 1,832 to 4,209 s each on 16 vCPUs (AMD EPYC).", "r²SCAN+rVV10 force constants in VASP, 4 runs (97 to 103 atoms): 702 to 1,329 s each on 16 vCPUs (AMD EPYC).", "r²SCAN+rVV10 elastic constants in VASP, 6 runs (97 to 103 atoms): 828 to 1,636 s each on 16 vCPUs (AMD EPYC, Intel Xeon).", "HSE06 levels in VASP, 4 runs (97 to 103 atoms): 142 to 299 s each on 16 vCPUs (AMD EPYC).", "r²SCAN optical spectrum in VASP, 4 runs (97 to 103 atoms): 614 to 809 s each on 16 vCPUs (AMD EPYC)."]}